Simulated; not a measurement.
{"formula": "Ti5SiSb2", "space_group": "I4/mcm", "property": "orbital make-up of the electronic states", "method": {"name": "r²SCAN, with Löwdin's projections of the states", "program": "our DFT code", "known_error": "In our tests on 61 crystals, our DFT code and VASP agreed within 0.05 eV on a centre and 1 point on a share nine times in ten, but another choice of orbitals often changes a share by 10 to 60% of itself, and typically moves a centre by 0.1 eV, or by 0.3 for an early metal's d and 0.7 for a metal's p."}, "notes": ["Our DFT code projects the states on free atoms' orbitals, made orthogonal by Löwdin's method, and our own script averages over energy, so counts and shares are approximate.", "A shell's centre is the mean energy of the middle 80% of its filled states, over all its element's atoms, and its marks are the means around their 10% and 90% points. Its count includes its share of the bonds, so a formally empty shell has one too.", "Energies are from the Fermi level, and states are counted down to −17 eV. A shell may have gaps between its marks, so its centre is a mean and needn't be a level. Weight in a distant band can pull a mark far out, and the centre too.", "Densities of states are of both spins, and are converged to about 5%, except beside narrow peaks and in dips. Those at the Fermi level are averaged over about 0.1 eV, so beside a steep edge they take in its tail.", "The rest of the states lies in shells that aren't named, such as most elements' outer s, or in no orbital, as between the atoms. Most metals' empty p shells aren't projected on, so their neighbours' counts and shares take in part of that weight.", "These states are calculated without spin–orbit coupling, which would split Sb 5p."], "values": {"filled_shells": {"Ti 3d": {"electrons_per_atom": 3.1, "centre_eV": -1.6, "lower_mark_eV": -4.7, "upper_mark_eV": -0.3}, "Si 3p": {"electrons_per_atom": 3.1, "centre_eV": -3.67, "lower_mark_eV": null, "upper_mark_eV": -2.0}, "Sb 5s": {"electrons_per_atom": 1.5, "centre_eV": -10.51, "lower_mark_eV": -11.4, "upper_mark_eV": -8.2}, "Sb 5p": {"electrons_per_atom": 3.8, "centre_eV": -3.89, "lower_mark_eV": -5.6, "upper_mark_eV": -2.3}}, "states_at_the_fermi_level_per_eV_per_atom": 0.79, "mean_states_per_eV_per_atom_in_ranges_from_the_fermi_level": {"−1.5 to 0 eV": 0.89, "−0.3 to 0 eV": 0.64, "0 to 0.3 eV": 0.96, "0 to 1.5 eV": 0.86}, "shares_at_the_fermi_level_percent": {"Ti 3d": 89, "Sb 5p": 3, "Si 3p": 1, "the rest": 7}, "states_at_the_fermi_level_per_eV_per_atom_of_its_element": {"Ti 3d": 1.13, "Si 3p": 0.077, "Sb 5s": 0.009, "Sb 5p": 0.082}}, "structure": {"cell": {"a": 10.409, "c": 5.1}, "sites": [["Ti", "4b", 0, 0.5, 0.25], ["Ti", "16k", 0.073, 0.2088, 0], ["Si", "4a", 0, 0, 0.25], ["Sb", "8h", 0.1638, 0.6638, 0]], "relaxed_in": "r²SCAN", "starting_structure": "a calculated one from the Materials Project"}, "ground_state": {"method": "r²SCAN", "program": "our DFT code", "energy_above_hull_meV_per_atom": 0, "magnetic_order": "none"}, "notes_on_the_results": {"notes": ["Part of Si 3p lies far down, among the s bands, which pull its lower mark down to −7.3 eV, so that isn't given as a value.", "Within 1.5 eV of the Fermi level the density of states, per eV and atom and averaged over about 0.1 eV, is highest (1.47) at the upper end of that range. Within 1.5 eV of the Fermi level it is lowest (0.35) at the lower end of that range."]}, "run_times": {"this_property": ["Our DFT code, r²SCAN single point with density of states (16 atoms, 8×8×8 k-mesh, 14×14×14 k-mesh for the density of states): 61 s on 16 vCPUs (AMD EPYC)."]}}